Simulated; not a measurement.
{"formula": "SrAlTcO5", "space_group": "C2/c", "property": "band gap", "method": {"name": "HSE06, without phonons or spin–orbit coupling", "program": "dft", "known_error": "In our one test on a magnet of a 4d or 5d metal HSE06's gap was about 2 eV wider than the measured one, and in 44 magnetic insulators of 3d metals it missed by 0.7 eV on average."}, "notes": ["Whether the gap is direct is judged in the zone of the magnetic cell, which is twice as large as the crystal's primitive cell and folds its bands.", "The remaining notes are on the crystal's structure and ground state.", "r²SCAN can choose the wrong magnetic order, or give one to a crystal that really has none."], "caution": "Some of these results are doubtful; see the notes after them.", "structure": {"cell": {"a": 6.821, "b": 9.091, "c": 7.267, "beta": 114.56}, "sites": [["Sr", "4e", 0, 0.3316, 0.25], ["Al", "4e", 0, 0.6894, 0.25], ["Tc", "4a", 0, 0, 0], ["O", "4e", 0, 0.0505, 0.25], ["O", "8f", 0.0954, 0.2039, 0.6015], ["O", "8f", 0.1996, 0.4343, 0.9063]], "relaxed_in": "r²SCAN", "starting_structure": "a calculated one from the Alexandria database"}, "values": {"band_gap_eV": 1.27, "gap_type": "direct", "least_direct_gap_eV": 1.27}, "ground_state": {"method": "r²SCAN", "program": "dft", "energy_above_hull_meV_per_atom": 60, "band_gap_eV": 0.1, "magnetic_order": "antiferromagnetic"}, "notes_on_the_results": {"notes": ["HSE06 can hold up moments and open a false gap in a compound of a 4d or 5d metal that is really a metal, as many ruthenates and molybdates are."]}, "run_times": {"this_property": ["HSE06 single point with band energies (32 atoms, 3×3×3 k-mesh, bands at 8 k-points, spin-polarised): 35 s on 16 vCPUs (AMD EPYC)."]}}